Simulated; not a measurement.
{"formula": "UOs4B4", "space_group": "I4_1/acd", "property": "magnetic ground state among collinear orders", "method": {"name": "r²SCAN", "program": "dft", "known_error": "On compounds of Ce, Yb and the actinides in our tests, it told rightly whether a magnet has a net moment or is an antiferromagnet in 29 of 41, and gave moments to 30 of 43 that have no magnetic order. Its competing phases and elements may have used any of our builds. Put on one zero, their energies agreed within 0.13 meV per atom in nine of ten, but about one magnetic run in fifty ended in another state."}, "notes": ["The moments are spins alone, and a site's is that within a sphere whose radius is about 0.4 of its atom's shortest bond.", "The values with spin–orbit coupling rest on a further run, with no atom moved and the spins started along c. All the others leave it out. A small change in an actinide's spin doesn't show that the coupling matters little.", "A real form can lie above another if it is made at high pressure or temperature. DFT can also misrank two forms, as r²SCAN puts rutile above anatase, and hcp Co above bcc.", "A partly filled 5f shell has several states in r²SCAN, and a calculation can end in one that is up to 0.1 eV per atom above the lowest, with another gap and another ranking of the magnetic orders. In our tests, r²SCAN's volumes for metals with moments on uranium ran from 4% too small to 7% too large.", "The moments on uranium are the spins alone, without the orbital moment, which opposes the spin and is usually as large or larger. The real moments on uranium, and their order, may be quite different, and in many such metals they vanish.", "The fillings of the 5f orbitals in these states weren't compared, so some of the difference between them may not be a coupling of the spins.", "DFT can miss strong correlation in the 5f bands of uranium, so the real states at the Fermi level may be quite different.", "r²SCAN can give a metal moments that are too large, or that the real one lacks, and can choose the wrong order."], "caution": "Some of these results are doubtful; see the notes after them.", "structure": {"origin_choice": 2, "cell": {"a": 7.524, "c": 15.134}, "sites": [["U", "8b", 0, 0.25, 0.125], ["Os", "32g", 0.1136, 0.1009, 0.4364], ["B", "32g", 0.1451, 0.0821, 0.2931]], "relaxed_in": "r²SCAN", "starting_structure": "a calculated one from the Materials Project"}, "values": {"magnetic_order": "antiferromagnetic", "kind_of_order_is_decided_in_this_method": true, "net_moment_μB_per_formula_unit": 0.0, "site_moments_μB": {"U": [1.68, -1.68], "Os": [0.04, -0.04]}, "with_spin_orbit": {"sizes_of_spin_moments_μB": {"U": 1.44}}, "without_it_on_the_same_k_points": {"sizes_of_spin_moments_μB": {"U": 1.68}}, "list_of_orders": [{"order": "the ground state's order (spins opposed in all of the U–U pairs at 5.32 Å and half at 5.34 Å)", "energy_meV_per_magnetic_atom": -29}, {"order": "spins opposed in none of the U–U pairs at 5.32 Å and all at 5.34 Å", "energy_meV_per_magnetic_atom": -24}, {"order": "spins opposed in half of the U–U pairs at 5.32 Å and half at 5.34 Å", "energy_meV_per_magnetic_atom": -20}, {"order": "spins opposed in none of the U–U pairs at 5.32 Å and half at 5.34 Å", "energy_meV_per_magnetic_atom": -10.9}, {"order": "parallel spins", "energy_meV_per_magnetic_atom": 0}]}, "ground_state": {"method": "r²SCAN", "program": "dft", "energy_above_hull_meV_per_atom": 49}, "notes_on_the_results": {"notes": ["By their coarse meshes of k-points, the list's energies can be several meV off.", "Another structure of this formula, one built by analogy with a form of ThOs₄B₄, in space group P4_2/n, lies 39 meV per atom below the crystal.", "Spins are opposed in all of the U–U pairs at 5.32 Å and in half at 5.34 Å. The spins form (101) layers 1.7 Å apart, two up and two down.", "This is the lowest state found from eight collinear starts. The list's distances and energies, per U, are from rougher runs with fewer k-points, on the structure relaxed from parallel spins. With the full k-points, and relaxed only where that promised a gain, this state lies 30 meV per U below parallel spins. Relaxing this order promised next to no gain, so its structure is the one to which the parallel start relaxed. The list leaves out further states, from −22 up.", "Spin–orbit coupling takes the ground state's density of states at the Fermi level from 0.14 to 0.27 per eV per atom."]}}